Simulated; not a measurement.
{"formula": "Ni3Cu3Al2", "space_group": "Pmmm", "property": "optical response and colour of a metal", "method": {"name": "r²SCAN", "program": "dft", "known_error": "In our tests on 21 metals, its reflectance near 633 nm missed the measured one by 4 percentage points in the median, but by 19 to 28 in copper, TiN and AuAl₂, and in an earlier test by 38 in VN."}, "notes": ["The spectrum is that of independent particles, without local fields or spin–orbit coupling. The free electrons' damping isn't calculated, but taken as 0.1 eV. The transitions between bands are smeared by 0.1 eV, and their lifetimes, which would smooth peaks and dips, are left out.", "A reflectance is a flat surface's at normal incidence, and the colour is that of its mirror reflection in daylight. They and ε are means over polarisations. The film is free-standing and has that mean ε, and the sunlight is AM1.5G. The sphere is far smaller than the wavelength, and a value for a range is a mean over photon energy.", "r²SCAN puts the filled d bands of Cu too high, so any transitions from them begin too low, in a true metal by some tenths of an eV.", "The lowest plasmon is taken as the first energy at which ε₁ rises through zero with an ε₂ under 2, or under 5 if that zero is sharp. The strongest peak of energy loss can lie far higher. Over 8 eV ε₁ often grazes zero, so the plasmon can be many eV wide, and another zero could have counted. Its energy hasn't been tested against measurement."], "structure": {"cell": {"a": 3.6, "b": 3.673, "c": 6.9}, "sites": [["Ni", "1a", 0, 0, 0], ["Ni", "1c", 0, 0, 0.5], ["Ni", "1f", 0.5, 0.5, 0], ["Cu", "1h", 0.5, 0.5, 0.5], ["Cu", "2r", 0, 0.5, 0.2478], ["Al", "2s", 0.5, 0, 0.2426]], "relaxed_in": "r²SCAN", "starting_structure": "a calculated one from the Alexandria database"}, "values": {"unscreened_plasma_energy_of_free_electrons_eV": 4.68, "least_unscreened_plasma_energy_over_polarisations_eV": 3.64, "polarisation_of_plasmon_and_onset": "along c", "lowest_plasmon_eV": 18.4, "interband_onset_eV": null, "reflectance_percent": {"450 nm": 53, "550 nm": 55, "633 nm": 61, "650 nm": 63}, "permittivity_at_633_nm": {"ε1": -7.8, "ε2": 15}, "interband_ε2": {"0.5 eV": 100, "0.75 eV": 66, "1 eV": 43, "1.25 eV": 34, "1.5 eV": 26, "2 eV": 15, "3 eV": 11, "5 eV": 7.2}, "plasmonic_quality_−ε1/ε2_at_633_nm": 0.51, "colour_CIELAB": {"L*": 80, "a*": 3, "b*": 3, "C*": 5}, "sunlight_absorbed_by_an_opaque_piece_percent": 35, "daylight_through_a_10_nm_film_percent": 30, "width_of_hyperbolic_range_eV": 0.0, "absorption_of_a_small_sphere_in_water_um2_per_um3": {"400 to 700 nm": 19, "700 to 1350 nm": 4.3}, "mean_interband_ε2_from_800_to_2500_nm": 51}, "ground_state": {"method": "r²SCAN", "program": "dft", "energy_above_hull_meV_per_atom": 24, "magnetic_order": "none"}, "notes_on_the_results": {"notes": ["The free electrons' plasma energy is 4.68 eV (4.9 along a, 3.6 along b and 5.3 along c). The plasmon is given for light polarised along c, where the crystal conducts best. That polarisation's ε₁ first rises through zero at 4.20 eV, but with an ε₂ of 6.3 that is too damped to count as a plasmon. The lowest zero that is sharp, or has little loss, is the plasmon at 18.40 eV.", "Up to 8 eV, the mean ε₂ of the transitions between bands has local peaks of 101 at 0.6 eV and 8.8 at 5.5 eV. For light polarised along c, the ε₂ of the transitions between bands is already over 1 at 0.3 eV, the lowest energy that is looked at, so no onset is given. A clear window, in which it stays under 1 just above the plasmon, is looked for only where the plasmon lies under 5 eV.", "At 633 nm, by axis, ε is −7.6 + 16i along a, −2.5 + 15i along b and −13 + 15i along c. Depending on the polarisation, it reflects 61% along a, 53% along b and 70% along c, a contrast of 18 points by the unrounded values.", "The absorption of a small sphere of it in water has no strong, clear peak between 0.5 and 5 eV, but rises to 57 μm² per μm³ by 5 eV. The sphere's plasmon needs ε₁ near −3.5 and a small ε₂.", "From 2.18 eV to 2.54 eV, ε₁ is negative for one polarisation and positive for another, and that is the widest of several such stretches. But to count as hyperbolic it has to be larger in size than ε₂ in both, and no such range is 0.05 eV wide. Within that stretch it comes nearest at 2.44 eV, where ε is −1.6 + 13i along a, 0.99 + 16i along b and −7.0 + 12i along c."]}, "run_times": {"this_property": ["r²SCAN single point with independent-particle optics (8 atoms, 648 k-points, 324-point k-mesh for the optics, 106 bands, k·p interpolation between the k-points): 1.7 min on 4 vCPUs (AMD EPYC)."]}}